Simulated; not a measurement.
{"step": "cyclo[CCCCHCH(O)CH]* → cyclo[CCCCCH(O)CH]* + H*", "face": "Mo(110)", "about": "Part of a network of reactions for the thermal atomic layer deposition of Mo on itself. The slab was cut from the crystal at rev-vdW-DF2's lattice (a = 3.149 Å), and is 6.7 Å thick, with its lowest 50% of atoms held. In rev-vdW-DF2's tests of this slab with Cl, CO and an adatom, a finer k-mesh than the energies' moved an energy of adsorption by up to 0.03 eV (1.5%), a wider cell (where the site was the same) by 0.02 eV (0.8%), and more held layers by 0.02 eV (0.9%), where the percentages are of those energies' mean size. ", "method": "Plane-wave PAW DFT in our DFT code. rev-vdW-DF2 made the structures and vibrations, from starts that learned potentials proposed, and r²SCAN+rVV10, optB88-vdW and RPBE are single points on those structures. optB88-vdW is close kin to rev-vdW-DF2, so their agreement shows little, and RPBE has no dispersion, so it binds large fragments too weakly. A star marks what is adsorbed. Each fragment is alone in its cell on a clean face, where a film that grows is crowded and rough. Energies are electronic, with no zero-point energy unless they say so. The slab is Mo64, with its lowest 32 atoms held, in a cell of 1.12 nm² by 22.5 Å, with a dipole correction. Its k-mesh is 2×2 shifted for structures and 3×3 for energies, which are extrapolated from a Gaussian smearing of 0.2 eV. Each energy had a search for lower electronic states. rev-vdW-DF2's also tested for a magnet, and the other methods have spin only where it found one. Wavenumbers are with the slab held still, so by the reduced mass the stretch of a bond to one of its atoms is too low, by up to about half where that atom is much the lighter. Reactants and products are each at their lowest found, and apart, from runs that aren't among those timed here. Atoms count as bonded within 1.22 times the sum of their covalent radii plus 0.1 Å, and hollows of different stacking aren't told apart.", "search": "The learned potential PET-MAD began 18 scans and 40 guesses with the bonds half made, and refined the lowest, which it also tried at 24 other places. Another learned potential climbed from 32 copies of the lowest tops. DFT tried 3 of the lowest paths, and a lower one may exist. Moves between sites and conformers are taken to be faster than the step. One calculator jumped between all these structures, which is the likely cause of any warning on its trajectory's energy.", "known_errors": ["Against 15 barriers of small molecules on Ru, Rh, Ir and NiAl, derived from measurements (three are those of functionals that match molecular beams, one of them RPBE), the mean absolute error was 0.41 eV (46% of the mean size) in rev-vdW-DF2, 0.50 (55%) in r²SCAN+rVV10, 0.35 (39%) in optB88-vdW and 0.16 (18%) in RPBE. On average rev-vdW-DF2 put the 7 from the gas 0.56 eV (77%) too low, the 5 splittings on the surface 0.29 eV (31%) too low and the 3 recombinations 0.28 eV (22%) too high. In rev-vdW-DF2, 29 differences between them of over 0.2 eV (0.87 on average) were 58% off, and 86% had the right sign. So rev-vdW-DF2 missed our pass mark (0.2 eV and 25%, with differences under 50% off and 85% right in sign). RPBE met it. Trends between faces are barely tested. No measured case had a halogen, a precursor or a large ligand, or was on Mo or a silicide.", "A random 162 steps were searched again on PET-MAD alone, about three times as hard and from another seed. In rev-vdW-DF2 its top was over 0.1 eV lower (about 14% of a typical barrier) in 24, and that much higher in 11. Only 10 of the lower ones were converged saddles that lead to the products, and those were at most 0.5 eV lower.", "As a test of the program alone, VASP made r²SCAN+rVV10 single points on the same structures for 1099 steps of smaller fragments without spin. Its barriers differed from our DFT code's by a mean 0.004 eV (0.6% of their mean size), and by at most 0.03."], "outcome": "The top is a saddle that was converged on DFT's forces, with a negative curvature along its mode. DFT relaxations from its two sides gave the structures before and after it. Those could stop at 0.05 eV/Å, so either may be a shelf and no true minimum.", "top_above_the_reactants_eV": {"rev-vdW-DF2": 0.77, "r²SCAN+rVV10": 0.79, "optB88-vdW": 0.87, "RPBE": 0.84, "range": "0.10 eV, 12% of their mean size (0.10 eV without RPBE)"}, "reaction_energy_eV": {"rev-vdW-DF2": -0.18, "r²SCAN+rVV10": -0.27, "optB88-vdW": -0.12, "RPBE": -0.11, "range": "0.16 eV, 94% of their mean size (0.15 eV without RPBE)", "signs": "agree"}, "rates": {"about": "By transition-state theory, at kT/h over the highest in free energy of the top and the two sides, with no tunnelling, diffusion or count of equivalent paths. Where two fragments meet, a constant is per site, and is to be multiplied by both coverages. The adsorbate's atoms vibrate harmonically on a rigid slab, with imaginary modes and those under 50 cm⁻¹ raised to that, which understates the entropy of what is loosely bound.", "°C": [200, 300, 400], "forward": {"rev-vdW-DF2_zero_point_change_to_the_top_eV": -0.18, "rev-vdW-DF2_prefactor_over_the_top_at_300_°C_per_s": "6.1e+12", "log10_rate_constant_per_s": {"rev-vdW-DF2": [6.4, 7.5, 8.4], "r²SCAN+rVV10": [6.2, 7.4, 8.2], "optB88-vdW": [5.4, 6.7, 7.7], "RPBE": [5.7, 7.0, 7.9], "range": [1.0, 0.8, 0.7], "range_without_RPBE": [1.0, 0.8, 0.7]}}, "backward": {"rev-vdW-DF2_zero_point_change_to_the_top_eV": -0.06, "rev-vdW-DF2_prefactor_over_the_top_at_300_°C_per_s": "7.9e+12", "log10_rate_constant_per_s": {"rev-vdW-DF2": [3.3, 5.0, 6.2], "r²SCAN+rVV10": [2.1, 4.0, 5.4], "optB88-vdW": [2.9, 4.7, 6.0], "RPBE": [3.3, 5.0, 6.3], "range": [1.2, 1.0, 0.9], "range_without_RPBE": [1.2, 1.0, 0.8]}}}, "in_rev-vdW-DF2": {"apart": {"cyclo[CCCCHCH(O)CH]*": "O to 2 Mo; C to 1 Mo (×2); C to 3 Mo (×3)", "H*": "H to 3 Mo", "cyclo[CCCCCH(O)CH]*": "O to 2 Mo; C to 2 Mo; C to 3 Mo (×3); C to 1 Mo"}, "along_the_path": {"before": {"eV_against_the_top_on_the_structures_mesh": -0.77, "parting_C9–H10_Å": 1.1, "bonded": "O to 2 Mo; C to 1 Mo (×2); C to 3 Mo (×3)"}, "top": {"eV_against_the_top_on_the_structures_mesh": 0.0, "parting_C9–H10_Å": 1.56, "bonded": "O to 2 Mo; C to 1 Mo; C to 3 Mo (×3); C to 2 Mo; H to 1 Mo"}, "after": {"eV_against_the_top_on_the_structures_mesh": -0.76, "parting_C9–H10_Å": 3.06, "bonded": "O to 2 Mo; C to 1 Mo; C to 3 Mo (×4); H to 3 Mo"}}, "at_the_top": {"bonds_to_the_slab_Å": {"O1–Mo(s)": [2.1, 2.17], "C4–Mo(s)": [2.31], "C6–Mo(s)": [2.22, 2.28, 2.28], "C7–Mo(s)": [2.19, 2.19, 2.27], "C8–Mo(s)": [2.18, 2.2, 2.47], "C9–Mo(s)": [2.19, 2.24], "H10–Mo(s)": [1.91]}, "own_bonds_Å": {"O1–C2": 1.48, "C2–C4": 1.54, "C4–C6": 1.47, "C6–C7": 1.45, "C7–C8": 1.47, "C2–C9": 1.52, "C8–C9": 1.45}, "bader_charge_e": -2.85, "bader_charges_e": {"O1": -1.03, "C2": 0.43, "C4": -0.21, "C6": -0.55, "C7": -0.54, "C8": -0.46, "C9": -0.4}, "work_function_eV": {"clean": 4.84, "with_it": 4.57}, "d_band_centre_of_the_bonded_atoms_when_clean_eV": -0.21, "largest_move_of_a_slab_atom_Å": 0.21, "wavenumbers_cm-1": "1134i 194 213 276 346 388 399 423 466 489 514 557 601 635 651 734 819 825 836 863 929 1009 1140 1157 1181 1216 1260 1307 2923 2967", "structure_Å": "O1 0.00 0.00 1.72; C2 -0.23 -1.31 2.38; H3 -0.38 -1.09 3.45; C4 0.91 -2.32 2.16; H5 1.67 -2.35 2.96; C6 0.50 -3.58 1.54; C7 -0.85 -4.09 1.45; C8 -1.95 -3.12 1.52; C9 -1.48 -1.75 1.65; H10 -2.75 -0.86 1.45; Mo(s) -1.55 -0.03 0.21; Mo(s) 1.28 -0.11 0.06; Mo(s) 2.05 -2.61 0.17; Mo(s) 0.41 -5.29 0.13; Mo(s) -0.67 -2.64 -0.18; Mo(s) -2.38 -5.09 0.10; Mo(s) -3.51 -2.62 0.04"}}, "run_times": ["a search for a fragment's poses with the learned potential PET-MAD (74 atoms): 418 s on 16 vCPUs (AMD EPYC).", "a search for a step's saddles with the learned potential PET-MAD (74 atoms): 459 s on 16 vCPUs (AMD EPYC).", "rev-vdW-DF2 search for a saddle and its ends in our DFT code, with the learned potential PET-MAD choosing the steps (74 atoms): 861 s on 16 vCPUs (AMD EPYC).", "rev-vdW-DF2 relaxation of a slab in our DFT code (64 atoms): 29 s on 16 vCPUs (AMD EPYC).", "rev-vdW-DF2 single point on a slab in our DFT code, with a search for lower electronic states, 3 runs (64 to 74 atoms): 19 to 409 s each on 16 vCPUs (AMD EPYC).", "r²SCAN+rVV10 single point on a slab in our DFT code, with a search for lower electronic states, 2 runs (64 to 74 atoms): 123 to 200 s each on 16 vCPUs (AMD EPYC).", "optB88-vdW single point on a slab in our DFT code, with a search for lower electronic states, 2 runs (64 to 74 atoms): 37 to 73 s each on 16 vCPUs (AMD EPYC).", "RPBE single point on a slab in our DFT code, with a search for lower electronic states, 2 runs (64 to 74 atoms): 32 to 49 s each on 16 vCPUs (AMD EPYC).", "searches for saddles and their ends with a learned potential, and not DFT (74 atoms): 19 s on one shared H100.", "rev-vdW-DF2 force constants of an adsorbate by finite differences in our DFT code, 2 runs (74 atoms): 608 to 674 s each on 16 vCPUs (AMD EPYC)."]}